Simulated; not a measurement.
{"material": "P4/mmm CoPt(101) on P6₃22 Ni₃N(0001)", "family": "joints between two conductors", "design": {"substrate": "Ni3N", "film": "CoPt", "fit": 1}, "method": "One abrupt interface between two stoichiometric slabs in vacuum, at 0 K, with the film strained to the substrate. Indices are on the axes of each space group's standard setting. Each crystal was relaxed beforehand in r²SCAN+rVV10 in VASP. The learned potential PET-MAD ranked its faces and endings, and with D3 chose the arrangement, and but for magnetic metals and some other magnets set the film's thinning and inner displacements and each slab's far face, which DFT holds as they are. r²SCAN+rVV10 in our DFT code (PAW, 480 eV, dipole correction) relaxed up to 6 Å on each side of the interface, and the same atoms of each slab alone, for up to three pairs of endings. The values are those of the pair with the highest work of separation less the cost of its two cuts, which is the potential's less what the bare slabs gain in DFT.", "check_against_measurements": {"summary": "The works were compared with published values for 30 pairs. The 6 pairs of solid elements, whose values rest on estimated surface energies, were 0.27 J/m² off (root mean square), but the 24 of a metal on a carbide, nitride or boride, mostly measured as liquid drops and then raised by 28% (the median by which the solid metals' calculated surface energies exceed their liquids' measured surface tensions), were 1.3 J/m² too high on average, and their differences hardly beat predicting none (1.15 against 1.26 J/m²). The work functions of 41 faces, nearly all of elements, were 0.31 eV off, and 0.11 eV too low on average. Works between other compounds, and the distance, are unchecked. About a fifth of the library was added after this comparison: most of its magnets, ordered alloys and semimetals, every crystal of over 24 atoms, and those with Pr, Nd or a noble gas.", "properties": {"work of separation": {"bar": "missed, with an error in a change of 1.18 J/m², against a bar of 0.45 and 1.44 for predicting no change", "least_change_taken_as_resolved": "1.45 J/m²"}, "contact potential": {"bar": "missed, with an error in a change of 0.41 eV, against a bar of 0.30 and 0.82 for predicting no change", "least_change_taken_as_resolved": "0.45 eV"}}}, "warnings": ["Nothing tests how far the two crystals would react in time, or whether this interface could be grown. Other faces, endings or oxygen contents can give very different values."], "substrate": {"formula": "Ni3N", "space_group": "P6_322", "lattice_lengths_A": [4.57, 4.57, 4.228], "face": "(0001)", "cells_in_the_ending": 1, "outer_planes_before_relaxing": "Ni₃, N at 1.1 Å, Ni₃ at 2.1 Å", "on_the_relaxed_bare_face": "each element's outermost atom lies at a depth of 0.0 Å for Ni and 0.8 Å for N", "bare_work_function_eV": 5.3}, "film": {"formula": "CoPt", "space_group": "P4/mmm", "lattice_lengths_A": [2.672, 2.672, 3.711], "face": "(101)", "cells_in_the_ending": 1, "outer_planes_before_relaxing": "CoPt, CoPt at 2.2 Å", "on_the_relaxed_bare_face": "each element's outermost atom lies at a depth of 0.0 Å for Pt and 0.1 Å for Co", "note": "The lattice lengths are the unstrained crystal's, and the bare levels the strained film's.", "bare_work_function_eV": 5.16}, "fit": "3 cells of CoPt(101) on 2 of Ni₃N(0001), with [10-1] along [11-20], in 36.2 Å² and 84 atoms; the film is strained by −0.1% and −1.2% in the plane and +0.7% along its normal", "values": {"work_of_separation_J_per_m2": 4.52, "shortest_distance_across_A": 2.52, "contact_potential_eV": -0.14}, "standard_errors": {}, "definitions": {"work_of_separation_J_per_m2": "The energy to part the interface into two relaxed slabs, with the film still strained.", "shortest_distance_across_A": "The shortest distance between an atom of the substrate and one of the film.", "contact_potential_eV": "The film's work function less the substrate's, on the bare faces that join."}, "search": ["the learned potential PET-MAD, with D3's dispersion, relaxed 32 placings of 2 pairs of endings, and has a work of separation of 5.01 J/m² for this one", "Ni₃N ends, before relaxing and in one cell of its face, in Ni₃, N at 1.1 Å, Ni₃ at 2.1 Å", "CoPt ends, before relaxing and in one cell of its face, in CoPt, CoPt at 2.2 Å", "CoPt's (101) is (111) on the fcc-like axes that are often used for it", "the potential has no spin, and was given Ni in place of Co", "in the search, ferromagnetic CoPt kept its bulk's structure throughout"], "other_endings": ["in the same DFT with Ni₃N ending in N, Ni₃ at 1.1 Å, N at 2.1 Å, which ranks 1.34 J/m² behind: contact potential −0.48 eV and work of separation 3.18 J/m², with a bare work function of 5.63 eV for Ni₃N and Co–N nearest across (its joined cell's furthest atom, of N, moved 1.53 Å; less sure, for a rearranged joined cell)"], "bonding": "shortest distance across 2.52 Å (Co–Ni, the film's atom first); contacts within 1.17 times their covalent radii and 0.7 Å of both atoms' shortest: Co–Ni 24.9 per nm² at 2.52–2.59 Å, Pt–Ni 24.9 per nm² at 2.53–2.61 Å", "structure": {"cell_A": [[4.57, 0.0, 0.0], [0.0, 7.916, 0.0], [0.0, 0.0, 38.4]], "symbols": "N Ni Ni Ni N Ni Ni Ni N Ni Ni Ni N Ni Ni Ni N Ni Ni Ni N Ni Ni Ni N Ni Ni Ni N Ni Ni Ni N Ni Ni Ni N Ni Ni Ni N Ni Ni Ni N Ni Ni Ni Co Pt Co Pt Co Pt Co Pt Co Pt Co Pt Co Pt Co Pt Co Pt Co Pt Co Pt Co Pt Co Pt Co Pt Co Pt Co Pt Co Pt Co Pt", "substrate_atoms": 48, "positions_from_the_learned_potential_A": [[0.0, 2.64, 7.03], [3.06, 7.89, 7.92], [3.07, 2.67, 7.92], [0.73, 1.32, 7.92], [2.28, 1.32, 8.96], [3.81, 1.29, 10.05], [1.55, 2.66, 10.04], [1.5, 0.01, 10.05], [0.0, 2.64, 11.09], [3.07, -0.0, 12.14], [3.03, 2.66, 12.14], [0.75, 1.3, 12.14], [2.29, 1.32, 13.2], [3.82, 1.3, 14.25], [1.54, 2.66, 14.24], [1.49, 0.0, 14.25], [0.0, 2.64, 15.3], [3.07, 7.9, 16.35], [3.04, 2.67, 16.35], [0.74, 1.3, 16.35], [2.29, 1.32, 17.41], [3.81, 1.3, 18.44], [1.55, 2.68, 18.4], [1.52, 7.89, 18.4], [2.29, 6.6, 7.03], [0.77, 3.93, 7.92], [0.78, 6.62, 7.92], [3.01, 5.28, 7.92], [4.57, 5.28, 8.96], [1.52, 5.25, 10.05], [3.83, 6.61, 10.04], [3.78, 3.97, 10.05], [2.29, 6.6, 11.09], [0.79, 3.96, 12.14], [0.75, 6.62, 12.14], [3.03, 5.25, 12.14], [0.0, 5.28, 13.2], [1.54, 5.25, 14.25], [3.82, 6.62, 14.24], [3.78, 3.96, 14.25], [2.28, 6.6, 15.3], [0.78, 3.95, 16.35], [0.76, 6.62, 16.35], [3.03, 5.26, 16.35], [4.57, 5.28, 17.43], [1.58, 5.27, 18.39], [3.78, 6.62, 18.43], [3.76, 3.95, 18.43], [1.72, 2.64, 31.37], [4.0, 3.96, 31.37], [0.16, 2.64, 29.19], [2.44, 3.96, 29.19], [3.17, 2.64, 27.0], [0.88, 3.96, 27.0], [1.61, 2.64, 24.82], [3.89, 3.96, 24.82], [0.05, 2.64, 22.64], [2.33, 3.96, 22.64], [3.06, 2.64, 20.45], [0.77, 3.96, 20.45], [1.72, 5.28, 31.37], [4.0, 6.6, 31.37], [0.16, 5.28, 29.19], [2.44, 6.6, 29.19], [3.17, 5.28, 27.0], [0.88, 6.6, 27.0], [1.61, 5.28, 24.82], [3.89, 6.6, 24.82], [0.05, 5.28, 22.64], [2.33, 6.6, 22.64], [3.06, 5.28, 20.45], [0.77, 6.6, 20.45], [1.72, 0.0, 31.37], [4.0, 1.32, 31.37], [0.16, 0.0, 29.19], [2.44, 1.32, 29.19], [3.17, 0.0, 27.0], [0.88, 1.32, 27.0], [1.61, 0.0, 24.82], [3.89, 1.32, 24.82], [0.05, 0.0, 22.64], [2.33, 1.32, 22.64], [3.06, 0.0, 20.45], [0.77, 1.32, 20.45]], "relaxed_positions_A": [[0.0, 2.64, 7.03], [3.06, 7.89, 7.92], [3.07, 2.67, 7.92], [0.73, 1.32, 7.92], [2.28, 1.32, 8.96], [3.81, 1.29, 10.05], [1.55, 2.66, 10.04], [1.5, 0.01, 10.05], [0.0, 2.64, 11.09], [3.07, 0.0, 12.14], [3.03, 2.66, 12.14], [0.75, 1.3, 12.14], [2.29, 1.32, 13.2], [3.82, 1.3, 14.24], [1.54, 2.66, 14.25], [1.5, 0.0, 14.25], [0.0, 2.64, 15.3], [3.07, 7.91, 16.34], [3.04, 2.66, 16.34], [0.75, 1.31, 16.35], [2.28, 1.32, 17.42], [3.81, 1.3, 18.45], [1.56, 2.67, 18.42], [1.53, 7.89, 18.42], [2.29, 6.6, 7.03], [0.77, 3.93, 7.92], [0.78, 6.62, 7.92], [3.01, 5.28, 7.92], [4.57, 5.28, 8.96], [1.52, 5.25, 10.05], [3.83, 6.61, 10.04], [3.78, 3.97, 10.05], [2.29, 6.6, 11.09], [0.79, 3.96, 12.14], [0.75, 6.62, 12.14], [3.03, 5.25, 12.14], [0.0, 5.28, 13.2], [1.53, 5.25, 14.25], [3.82, 6.62, 14.24], [3.78, 3.96, 14.24], [2.29, 6.6, 15.29], [0.78, 3.95, 16.35], [0.76, 6.61, 16.35], [3.05, 5.27, 16.34], [4.58, 5.28, 17.45], [1.59, 5.26, 18.4], [3.78, 6.64, 18.42], [3.76, 3.94, 18.43], [1.68, 2.64, 31.37], [3.96, 3.96, 31.37], [0.12, 2.64, 29.18], [2.4, 3.96, 29.18], [3.13, 2.64, 27.0], [0.84, 3.96, 27.0], [1.6, 2.64, 24.83], [3.88, 3.96, 24.82], [0.05, 2.64, 22.64], [2.33, 3.96, 22.66], [3.07, 2.66, 20.49], [0.75, 3.96, 20.49], [1.68, 5.28, 31.37], [3.96, 6.6, 31.37], [0.12, 5.28, 29.18], [2.4, 6.6, 29.18], [3.13, 5.28, 27.0], [0.84, 6.6, 27.0], [1.6, 5.28, 24.82], [3.88, 6.6, 24.82], [0.06, 5.28, 22.66], [2.33, 6.6, 22.66], [3.07, 5.28, 20.47], [0.75, 6.59, 20.49], [1.68, 0.0, 31.37], [3.96, 1.32, 31.37], [0.12, 0.0, 29.18], [2.4, 1.32, 29.18], [3.13, 0.0, 27.0], [0.84, 1.32, 27.0], [1.6, 0.0, 24.83], [3.88, 1.32, 24.82], [0.05, -0.0, 22.64], [2.34, 1.32, 22.66], [3.08, -0.02, 20.49], [0.75, 1.32, 20.49]], "largest_force_eV_per_A": 0.027}, "run_times": ["structure search with the learned potential PET-MAD and D3 (84 atoms): 129 s on 16 vCPUs (AMD EPYC).", "r²SCAN+rVV10 relaxation of a slab in our DFT code, 5 runs (36 to 84 atoms): 42 to 2,889 s each on 16 vCPUs (Intel Xeon).", "r²SCAN+rVV10 single point of a slab in our DFT code, 5 runs (36 to 84 atoms): 143 to 1,255 s each on 16 vCPUs (Intel Xeon)."]}